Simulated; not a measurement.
{"formula": "PaHTeBr", "space_group": "R3m", "property": "magnetic ground state among collinear orders", "method": {"name": "r²SCAN+rVV10", "program": "dft", "known_error": "On compounds of Ce, Yb and the actinides in our tests, it told rightly whether a magnet has a net moment or is an antiferromagnet in 29 of 41, and gave moments to 30 of 43 that have no magnetic order. Its competing phases and elements may have used any of our builds. Put on one zero, their energies agreed within 0.13 meV per atom in nine of ten, but about one magnetic run in fifty ended in another state."}, "notes": ["The moments are spins alone, and a site's is that within a sphere whose radius is about 0.4 of its atom's shortest bond.", "The values with spin–orbit coupling rest on a further run, with no atom moved and the spins started along c. All the others leave it out.", "The polarisation is averaged over about 0.1 eV.", "Few compounds of Pa have been made, so a missing competing phase is likelier than usual.", "A partly filled 5f shell has several states in r²SCAN, and a calculation can end in one that is up to 0.1 eV per atom above the lowest, with another gap and another ranking of the magnetic orders. In our tests, r²SCAN's volumes for metals with moments on uranium, plutonium or americium ran from 6% too small to 15% too large.", "r²SCAN+rVV10 can give a metal moments that are too large, or that the real one lacks, and can choose the wrong order."], "caution": "Some of these results are doubtful; see the notes after them.", "values": {"magnetic_order": "ferromagnetic", "kind_of_order_is_decided_in_this_method": false, "net_moment_μB_per_formula_unit": 1.0, "magnetisation_T": 0.12, "site_moments_μB": {"Pa": 0.77, "Te": -0.05}, "spin_polarisation_at_fermi_level_percent": 100, "whole_band_gap_of_the_insulating_spin_eV": 1.9, "with_spin_orbit": {"sizes_of_spin_moments_μB": {"Pa": 0.71}, "net_spin_moment_μB_per_formula_unit": 0.94}, "without_it_on_the_same_k_points": {"sizes_of_spin_moments_μB": {"Pa": 0.77}, "net_spin_moment_μB_per_formula_unit": 1.0}, "list_of_orders": [{"order": "parallel spins", "energy_meV_per_magnetic_atom": 0}, {"order": "spins opposed in none of the Pa–Pa pairs at 3.99 Å, none at 6.91 Å and all at 7.57 Å", "energy_meV_per_magnetic_atom": 0.7}, {"order": "spins opposed in 1/3 of the Pa–Pa pairs at 3.99 Å, 2/3 at 6.91 Å and 1/6 at 7.57 Å", "energy_meV_per_magnetic_atom": 9.8}, {"order": "spins opposed in 2/3 of the Pa–Pa pairs at 3.99 Å, 1/3 at 6.91 Å and 1/3 at 7.57 Å", "energy_meV_per_magnetic_atom": 11.3}]}, "structure": {"cell": {"a": 3.993, "c": 21.622}, "sites": [["Pa", "3a", 0, 0, 0], ["H", "3a", 0, 0, 0.3302], ["Te", "3a", 0, 0, 0.7595], ["Br", "3a", 0, 0, 0.5762]], "relaxed_in": "r²SCAN+rVV10", "starting_structure": "a calculated one from the Alexandria database"}, "ground_state": {"method": "r²SCAN+rVV10", "program": "dft", "energy_above_hull_meV_per_atom": 4}, "notes_on_the_results": {"notes": ["By their coarse meshes of k-points, the list's energies can be several meV off.", "The moments on protactinium are the spins alone, without the orbital moment, which opposes the spin and is usually as large or larger. The real moments on protactinium, and their order, may be quite different, and in many such metals they vanish.", "The magnetic order is undecided, since the lowest states are too close to rank with confidence. One of them has opposed spins and no net moment, and the values are for another.", "This is the lowest state found from 11 collinear starts. The list's distances and energies, per Pa, are from rougher runs with fewer k-points, on the structure relaxed from parallel spins. With the two compared states relaxed and with the full k-points, the best other state lies 0.8 meV per Pa higher. The list leaves out further states, from +18.9 up.", "It is a half-metal, with its gap in the minority spin. DFT can miss strong correlation in the 5f bands of protactinium, so the real states at the Fermi level may be quite different.", "Spin–orbit coupling takes the ground state's density of states at the Fermi level from 0.55 to 0.36 per eV per atom. So large a change may come from a sharp peak, and is then unreliable."]}}